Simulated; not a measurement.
{"formula": "BaAl4Se7", "space_group": "Pc", "property": "a U for most anions' p and metals' d shells, and the gap", "method": {"name": "ACBN0, starting from the crystal as relaxed in r²SCAN+rVV10", "program": "Octopus 16.4; Quantum ESPRESSO 7.5", "run_in": "PBEsol+U by ACBN0", "as_run": ["Octopus calculated a U, less its J, for each shell below, from its own orbitals and occupations by ACBN0, self-consistently in PBEsol, without spin or spin–orbit coupling and with no atom moved."], "by_quantity": ["band gap: PBEsol with ACBN0's U's"], "in_general": "ACBN0 gives most anions' p shells and most metals' filled or filling d shells a U, from their Hartree–Fock energy, self-consistently in PBEsol without spin–orbit coupling. Its orbitals aren't orthogonalised, which can change gaps by 1 eV. A magnet starts from its ground state's order, and its orbitals' states aren't searched. On 67 crystals, four magnetic, our tests missed measured gaps by 0.5 eV on average, and by up to 2.4. Octopus calculates the U's and the bands, and Quantum ESPRESSO checks the gap with the same U's. Our own scripts read the gaps from them."}, "notes": ["Octopus calculated a U, less its J, for each shell below, from its own orbitals and occupations by ACBN0, self-consistently in PBEsol, without spin or spin–orbit coupling and with no atom moved.", "The band edges were sought on the k-mesh, and at the ground state's own edges and nearest valleys."], "values": {"band_gap_by_ACBN0_in_eV": 3.59, "mean_U_of_the_most_electronegative_anion's_p_shell_by_ACBN0_in_eV": 4.9}, "structure": {"cell": {"a": 7.652, "b": 6.523, "c": 14.704, "beta": 121.17}, "sites": [["Ba", "2a", 0, 0.1444, 0], ["Al", "2a", 0.0739, 0.3452, 0.3184], ["Al", "2a", 0.3296, 0.1345, 0.8209], ["Al", "2a", 0.559, 0.338, 0.3051], ["Al", "2a", 0.5652, 0.4882, 0.0445], ["Se", "2a", 0.0025, -0.0003, 0.2673], ["Se", "2a", 0.2393, 0.394, 0.5025], ["Se", "2a", 0.2402, 0.4791, 0.739], ["Se", "2a", 0.4703, 0.0125, 0.2253], ["Se", "2a", 0.5596, 0.1358, 0.0061], ["Se", "2a", 0.7481, 0.4745, 0.7401], ["Se", "2a", 0.7788, 0.3522, 0.4913]], "relaxed_in": "r²SCAN+rVV10", "starting_structure": "a measured one from the Crystallography Open Database"}, "notes_on_the_results": {"notes": ["Hubbard U: Se1 4p 4.74, Se2 4p 4.77, Se3 4p 5.46, Se4 4p 4.63, Se5 4p 4.63, Se6 4p 5.27 and Se7 4p 4.77 eV. No other shell gets one. A state counts towards a U by its share on that shell, so the U is smaller, often by half, where the shell's band mixes with another.", "Band gap: those U's give 3.59 eV (Quantum ESPRESSO, which checks it, gives 3.62 eV). It is indirect, and the least direct one is 3.62 eV. In plain PBEsol, on the same structure, the gap is 2.33 eV."]}, "run_times": {"this_calculation": ["Octopus, PBEsol ACBN0 self-consistent DFT+U ground state with a second run without U (24 atoms, 2×2×2 k-mesh, 38×46×74 real-space grid): 44 min on 16 vCPUs (AMD EPYC)."]}}